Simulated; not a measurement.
{"formula": "Y2GaSn", "space_group": "P2_1/m", "property": "electric field gradients and quadrupole couplings", "method": {"name": "r²SCAN", "program": "dft", "known_error": "In our tests on 74 crystals, 83 quadrupole couplings of various elements lay typically 10% from the measured ones, and within 25% four times in five, though small ones can be far off."}, "notes": ["The gradients are for atoms at rest. Vzz is the tensor's principal value of largest size. A coupling is the size of eQVzz/h, for the isotope's tabulated quadrupole moment Q (Stone, IAEA, INDC(NDS)-0833, 2021). A site's number counts its element's sites in the structure's order.", "Spin–orbit coupling is left out, which can move the gradients at and beside Sn. In our tests it moved some heavy elements' by next to nothing, and Bi's in Bi₂Se₃ by over half."], "caution": "Some of these results are doubtful; see the notes after them.", "values": {"sites": {"Y1": {"Vzz_1e21_V_per_m2": -1.3, "asymmetry": 0.88}, "Y2": {"Vzz_1e21_V_per_m2": 1.48, "asymmetry": 0.74}, "Ga": {"Vzz_1e21_V_per_m2": -5.74, "asymmetry": 0.28, "Vzz_axis": "at 88° to its shortest bond (to Sn)", "isotope": "69Ga", "quadrupole_coupling_size_MHz": 23.7, "highest_NQR_line_MHz": 12.0}, "Sn": {"Vzz_1e21_V_per_m2": -8.92, "asymmetry": 0.54}}}, "structure": {"cell": {"a": 5.996, "b": 4.134, "c": 8.7, "beta": 107.64}, "sites": [["Y", "2e", 0.1977, 0.25, 0.4256], ["Y", "2e", 0.7186, 0.25, 0.9363], ["Ga", "2e", 0.1216, 0.25, 0.7923], ["Sn", "2e", 0.6268, 0.25, 0.2891]], "relaxed_in": "r²SCAN", "starting_structure": "a calculated one from the Open Quantum Materials Database"}, "ground_state": {"method": "r²SCAN", "program": "dft", "energy_above_hull_meV_per_atom": 8, "magnetic_order": "none"}, "notes_on_the_results": {"notes": ["By Löwdin's projections, Ga's p orbital along the axis of Vzz holds 0.99 electrons, and the two across it 0.79 each on average. These counts move charge from anions to cations, so they compare only between sites with like neighbours, and to about 0.03 electron. In our tests such counts followed large changes of a gradient, but not always those of about 10%.", "At Y1, Y2 and Sn, a coarser mesh of k-points may change the gradient by up to a quarter, or by 0.04 × 10²¹ V/m² where it is small.", "Where the asymmetry is near 1, Vzz's sign and axis say little."]}, "run_times": {"this_property": ["r²SCAN single point with electric field gradients, 2 runs (8 atoms): 14 s (968 k-points) and 27 s (1,936 k-points) on 16 vCPUs (AMD EPYC).", "r²SCAN single point (8 atoms, 420 k-points): 12 s on 16 vCPUs (AMD EPYC).", "Together these used 14 vCPU-minutes."]}}